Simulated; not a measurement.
{"formula": "Sr3Al2As4", "space_group": "C2/c", "property": "point defect", "of": {"defect": "As on Al's site"}, "method": {"name": "r²SCAN+rVV10 supercell at one k-point, searched from several starting structures in PBEsol, corrected for its size, and set against HSE06's band edges", "program": "VASP 6.6.1, with our DFT code for the band edges and the permittivity, and pydefect 0.10.1 for the correction", "known_error": "This sort of defect wasn't checked systematically, but donors' levels deeper than 0.1 eV were 0.4 eV from measured ones on average, and anion vacancies' 0.6 eV; formation energies were 0.5 eV off for Schottky and Frenkel pairs, nearly all in halides, and a like calculation of neutral oxygen vacancies was 0.8 eV off."}, "notes": ["Charges from +2 to −2 were calculated, in a supercell of 54 atoms whose images lie 10.4 Å apart. There, at one mean-value k-point, away from Γ, VASP relaxed 19 defect structures with PBEsol, and then, with r²SCAN+rVV10, the best at each charge that the defect held. A relaxation stops, often at its first step in the second functional, once it is predicted to gain under 4 meV more in the first or 8 meV in the second, and that gain is counted. One that runs out of steps may have up to 50 meV left. The size correction (after Kumagai and Oba) uses a static permittivity of 13.6 to 17.4 by axis.", "The remaining notes are on the crystal's structure and ground state.", "The gap in r²SCAN+rVV10 is typically 20 to 30% too narrow, by our tests."], "caution": "Some of these results are doubtful; see the notes after them.", "structure": {"cell": {"a": 13.5, "b": 10.442, "c": 6.806, "beta": 90.48}, "sites": [["Sr", "4e", 0, 0.0982, 0.25], ["Sr", "8f", 0.1221, 0.3704, 0.5381], ["Al", "8f", 0.205, 0.1234, 0.9189], ["As", "8f", 0.116, 0.3245, 0.0245], ["As", "8f", 0.159, 0.0822, 0.5741]], "relaxed_in": "r²SCAN+rVV10", "starting_structure": "a calculated one from the Materials Project"}, "values": {"host_band_gap_eV": 1.78, "stable_charges": [2, 1, 0, -1, -2], "transition_levels": [{"charges": "+2/+1", "above_valence_band_eV": 0.12, "below_conduction_band_eV": 1.66}, {"charges": "+1/0", "above_valence_band_eV": 0.35, "below_conduction_band_eV": 1.43}, {"charges": "0/-1", "above_valence_band_eV": 1.29, "below_conduction_band_eV": 0.49}, {"charges": "-1/-2", "above_valence_band_eV": 1.3, "below_conduction_band_eV": 0.48}], "formation_energy_with_fermi_level_at_valence_band_top_eV": {"+2": 0.66, "+1": 0.78, "0": 1.13, "-1": 2.41, "-2": 3.71}, "formation_energy_with_fermi_level_in_mid_gap_eV": 1.13, "growth_for_these_energies": {"favours_the_defect": "most", "chemical_potentials_from_elements_at_0_K_eV": {"As": -0.16, "Al": -1.2}, "in_equilibrium_with": ["solid Sr₃As₄ from the Materials Project", "solid SrAs₃ from the Materials Project"]}, "opposite_growth": {"chemical_potentials_from_elements_at_0_K_eV": {"As": -1.59, "Al": 0.0}, "in_equilibrium_with": ["elemental Al", "solid Sr₃AlAs₃ from the Materials Project"], "adds_to_formation_energy_eV": 2.63}, "unpaired_electrons": {"+2": 0, "+1": 1, "0": 0, "-1": 1, "-2": 0}, "capture_of_a_carrier": {"charge_before": -1, "captures": "hole", "zero_phonon_line_eV": 1.29, "relaxation_energy_eV": 0.5, "mean_phonon_energy_meV": 19, "huang_rhys_factor": 27.0, "classical_barrier_to_nonradiative_capture_eV": 0.31, "emission_peak_if_radiative_eV": 0.79, "emission_width_at_300_K_eV": 0.39}}, "ground_state": {"method": "r²SCAN+rVV10", "program": "our DFT code", "energy_above_hull_meV_per_atom": 0, "magnetic_order": "none"}, "notes_on_the_results": {"notes": ["Aligned by the mean electrostatic potential, HSE06's valence-band top lies 0.19 eV below r²SCAN+rVV10's, and its conduction-band bottom 0.12 eV above r²SCAN+rVV10's, whose gap is 1.46 eV with the supercell's settings. Unless it is said below, a deep level stays put while those edges move, so its depth changes by that edge's shift.", "At a charge of +2, it has 4 As at 2.45 to 2.48 Å, where Al had 4 As at 2.46 to 2.53 Å. At a charge of +1, with one unpaired electron and 74% of the atoms' spin on five As, it has 4 As at 2.49 to 2.61 Å, where Al had 4 As at 2.46 to 2.53 Å. At a charge of 0, it has 4 As at 2.51 to 2.77 Å, where Al had 4 As at 2.46 to 2.53 Å. At a charge of −1, with one unpaired electron and 54% of the atoms' spin on two As, it has 3 As at 2.49 to 2.76 Å, where Al had 4 As at 2.46 to 2.53 Å (of which 1 As is now 3.16 Å away), and lies 0.3 Å off the site. At a charge of −2, it has 3 As at 2.49 to 2.81 Å and 1 Sr at 3.00 Å, where Al had 4 As at 2.46 to 2.53 Å (of which 1 As is now 3.57 Å away), and lies 0.6 Å off the site.", "At a charge of −1 the defect can capture a hole from the valence-band top, which frees 1.29 eV. The atoms then move, by 4.4 amu^½ Å in mass-weighted distance, and give 0.50 eV to phonons, so the emission peaks at 0.79 eV. Of that relaxation, 0.09 eV is the correction for the cell's size, mostly for the ions' polarisation beyond it. The motion and its forces are only those within the cell. By the forces that set off that motion, the phonons' mean energy is 19 meV, and so the Huang–Rhys factor is 27. That makes the band 0.23 eV wide at half its height in the cold, and 0.39 eV at 300 K. The two states' parabolas cross 0.31 eV up, which is the classical barrier to capture without light. Any error in HSE06's gap passes into these energies. Stiff modes rule the phonons' mean energy, so the Huang–Rhys factor is a lower bound. In our tests in GaN, this method's emission peaks were 0.15 to 0.9 eV too low.", "That near the valence-band top, and at so high a charge, (+2/+1) may not lie in the gap at all, given the error of the correction for the cell's size.", "The level (+2/+1) lies inside r²SCAN's own valence band, and would leave the gap if it moved with that edge to HSE06's. The charges +1 and −1 are stable by 0.12 eV at most, which is within this method's error, so they may not all be stable. Only the nearest neighbours are listed, so longer bonds may be left out."]}, "run_times": {"this_property": ["Our DFT code, r²SCAN single point (18 atoms, 24 k-points): 7 s on 4 vCPUs (AMD EPYC).", "Our DFT code, r²SCAN single point (18 atoms, 90 k-points): 14 s on 16 vCPUs (AMD EPYC).", "Our DFT code, r²SCAN single point with band energies (18 atoms, 24 k-points, bands at 64 k-points): 16 s on 16 vCPUs (AMD EPYC).", "Our DFT code, r²SCAN single point with band energies, 2 runs (18 atoms): 12 s (24 k-points, bands at 5 k-points) and 27 s (50 k-points, bands at 4 k-points) on 4 vCPUs (AMD EPYC).", "Our DFT code, HSE06 single point with band energies (18 atoms, 36 k-points, bands at 1 k-point): 2.2 min on 32 vCPUs (AMD EPYC).", "Our DFT code, r²SCAN DFPT Γ-point phonons, permittivity and Born charges with their ground state (18 atoms, 30 k-points, further k-points of its own for the field's response): 7.4 min on 16 vCPUs (Intel Xeon).", "pydefect, finite-size charge corrections, 19 runs: 2 to 3 s each on 4 vCPUs (AMD EPYC), summing to 42 s.", "Its runs, timed or not, include those on the perfect crystal, and any on an element, but not those behind its hull of competing phases."]}}